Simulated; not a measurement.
{"material": "amorphous Ge₄₅Sb₁₈Se₃₇", "nominal_atomic_percent": {"Ge": 45.0, "Sb": 18.0, "Se": 37.0}, "how_its_cells_were_made": "A learned potential (a NEP) cooled 6 melts of about 100 atoms (starting temperature 1200 K) at 0.7 K/ps, under 0.3 GPa, and another, PET-MAD, annealed them. VASP, in r²SCAN+rVV10 without spin, then relaxed each glass's atoms and volume at 0 K. The melts were cooled under a load, which was chosen to bring six trial glasses near their measured densities. So fast a quench leaves more disorder than a real glass has, and the composition may really crystallise or unmix.", "cell": "Number 4 of 6. One cell's values scatter about the glass's.", "atoms_in_the_cell": {"Ge": 45, "Sb": 18, "Se": 37}, "structure": {"method": "A learned potential's quench, last relaxed in r²SCAN+rVV10 by our DFT code.", "cubic_cell_side_angstrom": 13.938, "positions_angstrom": {"Ge": [[9.94, 2.15, 8.85], [0.87, 11.81, 0.92], [1.93, 12.82, 11.08], [4.02, 3.97, 1.77], [13.04, 9.33, 2.36], [11.59, 11.36, 2.33], [1.9, 1.28, 0.32], [0.35, 5.98, 7.79], [5.8, 12.1, 2.69], [13.71, 3.56, 7.86], [7.55, 4.59, 10.54], [6.52, 3.0, 2.87], [9.6, 13.15, 11.2], [4.46, 9.63, 4.92], [10.13, 2.59, 1.63], [9.96, 9.82, 10.22], [9.79, 2.23, 5.09], [6.73, 8.82, 5.51], [10.87, 9.83, 5.67], [6.15, 2.74, 6.63], [2.27, 0.77, 9.54], [7.93, 12.01, 7.66], [4.57, 5.82, 12.39], [3.77, 7.06, 7.08], [12.97, 4.37, 4.41], [8.53, 4.89, 0.01], [1.0, 9.63, 3.89], [2.53, 12.95, 13.48], [10.01, 8.66, 3.57], [10.44, 7.8, 8.99], [4.39, 2.16, 9.85], [13.81, 9.08, 10.72], [12.47, 12.64, 8.53], [5.13, 12.89, 13.58], [3.15, 3.83, 11.57], [8.06, 5.62, 5.88], [10.58, 4.62, 5.55], [0.34, 2.32, 10.03], [0.07, 3.33, 2.12], [10.04, 12.0, 9.05], [12.85, 7.4, 9.19], [13.83, 11.56, 10.33], [1.21, 4.88, 13.17], [4.56, 11.63, 8.49], [8.49, 10.6, 5.72]], "Sb": [[2.88, 5.89, 4.82], [3.16, 8.25, 3.05], [12.61, 13.32, 0.9], [9.94, 1.75, 12.03], [11.62, 9.45, 12.33], [9.35, 7.58, 13.37], [9.22, 10.36, 1.65], [7.32, 2.73, 12.5], [11.99, 12.29, 12.23], [9.82, 6.08, 10.95], [0.23, 9.84, 6.45], [5.93, 13.79, 7.39], [2.64, 5.88, 9.17], [2.5, 8.49, 10.41], [7.69, 9.48, 11.62], [13.87, 12.79, 6.19], [3.09, 9.67, 7.19], [12.59, 5.28, 10.9]], "Se": [[6.64, 10.29, 8.79], [0.3, 6.52, 5.4], [9.1, 0.78, 0.51], [5.49, 5.7, 0.66], [3.99, 3.12, 7.64], [9.98, 0.67, 6.89], [8.65, 4.34, 2.48], [6.14, 6.53, 10.68], [3.37, 7.88, 12.77], [11.72, 7.33, 2.42], [7.77, 1.31, 4.17], [4.7, 11.99, 4.78], [7.98, 11.98, 12.49], [6.17, 7.14, 7.22], [0.01, 2.55, 13.38], [7.89, 3.96, 8.21], [2.32, 13.35, 7.55], [11.0, 4.16, 0.09], [11.28, 4.09, 7.93], [0.46, 9.52, 0.36], [5.29, 10.63, 0.95], [7.86, 7.41, 3.79], [11.41, 12.18, 4.57], [1.6, 11.86, 3.2], [13.34, 6.48, 13.06], [11.48, 1.65, 3.33], [1.68, 5.26, 1.62], [5.74, 4.43, 4.8], [5.31, 0.25, 1.83], [3.91, 2.52, 13.6], [0.21, 2.67, 5.72], [9.55, 7.6, 6.87], [1.72, 1.53, 2.66], [12.33, 0.84, 9.71], [3.92, 11.47, 10.8], [8.15, 11.9, 3.49], [6.41, 0.71, 9.77]]}}, "density": {"method": "The volume that VASP's r²SCAN+rVV10 gave after the learned potential's quench.", "known_error": "It was about 4% under the measured density in 32 chalcogenide glasses and films.", "g_per_cm3": 5.14}, "thermal_conductivity": {"method": "Calculated by the harmonic theory of Allen and Feldman, in r²SCAN+rVV10 without spin, by our plane-wave PAW DFT code. That relaxed the cell's atoms again at its volume, to 0.003 eV/Å, and found its force constants by perturbation theory, at 300 eV and Γ. They were interpolated to 4×4×4 wavevectors. The long-ranged forces of the Born charges are left out in this cell, where the filled and empty levels at that k-point, which may be a defect's, lie within 0.5 eV, and the levels there are smeared by 0.05 eV. A mode's diffusivity sums its couplings to the others by the heat flux, and we gave that sum's delta function a Gaussian's standard deviation of 0.41 meV, which is four spacings of the lower half of the modes. The modes have Bose–Einstein statistics, and the structure is frozen at every temperature. Anharmonicity, the long free paths of sound waves, any electrons' heat and a film's interfaces are left out.", "known_error": "It usually reads low, and it failed its check on changes. For about 35 chalcogenide glasses and films at room temperature, it gave a median of about 0.75 of the measured value, and 0.6 to 1.15 for eight in ten. Most bulk selenides read about 0.7, as did Ge₂Sb₂Te₅, the best-measured film, while one laboratory's films and two Te-rich glasses mostly read high. It followed the changes among bulk Ge–Ga–Se glasses, but among like tellurides it did worse than assuming none. Other temperatures are unchecked, and many such glasses soften or crystallise below 600 K.", "at_300_k_w_per_m_k": 0.192, "along_x_y_and_z_at_300_k_w_per_m_k": [0.215, 0.183, 0.178], "by_temperature_w_per_m_k": {"100 K": 0.173, "150 K": 0.184, "200 K": 0.188, "250 K": 0.191, "300 K": 0.192, "400 K": 0.193, "500 K": 0.194, "600 K": 0.194}}, "run_times": ["r²SCAN+rVV10 relaxation, perturbation theory and Allen–Feldman sums in our DFT code (100 atoms): 1,103 s on 16 vCPUs (AMD EPYC)."]}